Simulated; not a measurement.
{"formula": "Mn3NiPd12", "space_group": "P4/mmm", "property": "relaxed structure and formation energy", "method": {"name": "r²SCAN", "program": "dft", "known_error": "On magnetic metals in our tests, it missed measured formation enthalpies by 0.08 eV per atom and volumes by 2% on average. Its competing phases and elements may have used any of our builds. Put on one zero, their energies agreed within 0.13 meV per atom in nine of ten, but about one magnetic run in fifty ended in another state."}, "notes": ["A learned potential took the relaxation's first steps, and DFT finished it. No distortion of lower symmetry was looked for, except any that an order of spins or orbitals brings, so the crystal may be unstable against one.", "The hull is built from a list of measured and predicted phases of these elements, in the same method. Most of those were relaxed by a learned potential and then loosely by DFT, which in a few left the potential's cell as it was.", "In our tests the cohesive energies of 22 transition metals missed by 0.4 eV per atom on average, and a compound carries its elements' errors in proportion.", "The states at the Fermi level are averaged over about 0.1 eV.", "A label such as Mn1 counts that element's sites, in the structure's order.", "The formation energy is relative to antiferromagnetic δ-Mn (lower in r²SCAN than its usual form), ferromagnetic fcc Ni and fcc Pd (ferromagnetic in r²SCAN, unlike the real metal; the moments lower that metal by about 10 meV per Pd atom).", "Our list of phases has no other structure of this formula, so none was compared.", "r²SCAN can give a metal moments that are too large, or that the real one lacks, and can choose the wrong order."], "values": {"formation_energy_eV_per_atom": -0.264, "energy_above_hull_meV_per_atom": 20, "cohesive_energy_eV_per_atom": 4.23, "band_gap_eV": 0.0, "states_at_fermi_level_per_eV_per_atom": 0.87, "unenhanced_sommerfeld_coefficient_mJ_per_K2_per_mol_of_atoms": 2.06, "density_g_per_cm3": 10.63, "volume_Å3_per_atom": 14.65, "magnetic_order": "ferromagnetic", "kind_of_order_is_decided_in_this_method": true, "net_moment_μB_per_formula_unit": 17.0, "dimensions_of_bonding": 3, "is_polar": false, "nearest_neighbours_Å": {"Ni–Pd": 2.7, "Pd–Pd": 2.7, "Mn–Pd": 2.74}, "neighbours": {"Mn1 and Mn2": "12 Pd at 2.74 to 2.77 Å [cuboctahedron]", "Ni": "12 Pd (8 at 2.70 and 4 at 2.74 Å) [cuboctahedron]", "Pd1, Pd3 and Pd4": "4 Mn at 2.74 to 2.76 Å and 8 Pd at 2.74 to 2.76 Å [cuboctahedron]", "Pd2": "8 Pd at 2.70 Å and 4 Ni at 2.74 Å [cuboctahedron]", "Pd5": "2 Ni at 2.70 Å, 8 Pd (2 at 2.70, 4 at 2.74 and 2 at 2.76 Å) and 2 Mn at 2.77 Å [cuboctahedron]"}, "shortest_distances_of_other_pairs_Å": {"Mn–Ni": 3.86, "Mn–Mn": 3.88, "Ni–Ni": 3.88}, "lowest_mixture_of_other_formulas": [{"formula": "Mn3Pd11", "space_group": "Cmmm", "share_of_atoms": 0.656, "formation_energy_eV_per_atom": -0.321, "structure_is_from": "our own calculations"}, {"formula": "MnPd5", "space_group": "Cmmm", "share_of_atoms": 0.281, "formation_energy_eV_per_atom": -0.261, "structure_is_by_analogy": true}, {"formula": "Ni", "share_of_atoms": 0.062}], "energy_above_that_mixture_meV_per_atom": 20}, "structure": {"cell": {"a": 3.88, "c": 15.569}, "sites": [["Mn", "1a", 0, 0, 0], ["Mn", "2g", 0, 0, 0.252], ["Ni", "1b", 0, 0, 0.5], ["Pd", "1c", 0.5, 0.5, 0], ["Pd", "1d", 0.5, 0.5, 0.5], ["Pd", "2h", 0.5, 0.5, 0.2529], ["Pd", "4i", 0, 0.5, 0.1264], ["Pd", "4i", 0, 0.5, 0.3793]], "relaxed_in": "r²SCAN", "before_relaxation": {"source": "a calculated one from the Alexandria database", "space_group": "P4/mmm", "cell": {"a": 3.915, "c": 15.66}, "sites": [["Mn", "1a", 0, 0, 0], ["Mn", "2g", 0, 0, 0.2517], ["Ni", "1b", 0, 0, 0.5], ["Pd", "1c", 0.5, 0.5, 0], ["Pd", "1d", 0.5, 0.5, 0.5], ["Pd", "2h", 0.5, 0.5, 0.2522], ["Pd", "4i", 0, 0.5, 0.1261], ["Pd", "4i", 0, 0.5, 0.378]]}}, "notes_on_the_results": {"notes": ["The relaxed crystal is itself among the listed phases, one from Alexandria."]}, "run_times": {"relaxation_and_ground_state": ["The learned potential PET-OMat, first guess at the structure, which DFT may not use (16 atoms): 10 s on 4 vCPUs (Intel Xeon).", "r²SCAN single point (16 atoms, 36 k-points, spin-polarised): 20 s on 4 vCPUs (AMD EPYC).", "r²SCAN single point, 4 runs (spin-polarised): from 50 s (32 atoms, 128 k-points, light settings) to 8.5 min (64 atoms, 216 k-points) on 16 vCPUs, summing to 13 min.", "r²SCAN relaxation (16 atoms, 196 k-points, spin-polarised, 5 steps): 1.9 min on 16 vCPUs (AMD EPYC).", "r²SCAN single point, 15 runs (spin-polarised): from 20 s (16 atoms, 243 k-points, light settings) to 2.3 min (32 atoms, 324 k-points) on 16 vCPUs, summing to 13 min.", "r²SCAN single point, 2 runs (16 atoms, spin-polarised, light settings): 59 s (196 k-points) and 79 s (200 k-points) on 4 vCPUs (AMD EPYC).", "r²SCAN single point (32 atoms, 324 k-points, spin-polarised): 21 min on 32 vCPUs (Intel Xeon).", "r²SCAN relaxation (64 atoms, 40 k-points, spin-polarised, 4 steps): 4.5 min on 16 vCPUs (Intel Xeon).", "r²SCAN single point with band energies (16 atoms, 864 k-points, bands at 111 k-points, spin-polarised): 1.9 min on 16 vCPUs (AMD EPYC).", "Together these used 21 vCPU-hours."]}}